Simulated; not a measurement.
{"formula": "La3CrWO6S3", "space_group": "P6_3/m", "property": "vacancy", "of": {"defect": "Cr vacancy", "charge": 0}, "method": {"name": "r²SCAN supercell, relaxed in a fixed cell", "program": "dft", "known_error": "In 25 pure metals the vacancy's energy was 0.3 eV from the measured one on average and up to 1.1 eV off, and five vacancies other than O's in compounds with a gap were 0.2 to 1.1 eV too low; no alloy or metallic compound was checked, and of magnetic compounds only two oxides, whose O vacancies were 0.3 and 0.9 eV too high."}, "notes": ["It is in an antiferromagnetic supercell of 84 atoms that repeats every 11.0 Å.", "In the compound the chemical potential of Cr is at most its element's, and wherever it is lower, the vacancy costs less by as much.", "Only the neutral defect was calculated, though in a crystal with a gap a charged one may cost less.", "The values leave out spin–orbit coupling.", "The remaining notes are on the crystal's structure and ground state.", "r²SCAN can choose the wrong magnetic order, or give one to a crystal that really has none."], "caution": "The crystal's structure or ground state is in some doubt; see the notes after the results.", "values": {"formation_energy_with_its_atom_put_in_its_element_eV": 4.6, "the_same_with_no_atom_moved_eV": 5.44, "element_as": "antiferromagnetic bcc Cr (space group Im-3m)", "change_of_net_moment_muB": 2.0}, "structure": {"cell": {"a": 9.455, "c": 5.553}, "sites": [["La", "6h", 0.4081, 0.0889, 0.25], ["Cr", "2b", 0, 0, 0], ["W", "2c", "1/3", "2/3", 0.25], ["O", "12i", 0.1631, 0.5284, 0.0265], ["S", "6h", 0.0442, 0.8199, 0.25]], "relaxed_in": "r²SCAN", "starting_structure": "a calculated one from the Materials Project"}, "ground_state": {"method": "r²SCAN", "program": "dft", "energy_above_hull_meV_per_atom": 0, "magnetic_order": "antiferromagnetic"}, "notes_on_the_results": {"notes": ["Relaxing moves the nearest atoms: 6 S by between 0.52 Å inwards and 0.25 Å outwards; 2 Cr by 0.25 Å inwards. The only distance that shortens by 0.4 Å or more, to under 3.6 Å, is S–S, from 3.39 to 2.11 Å.", "The crystal's gap in r²SCAN is 1.95 eV, and the vacancy leaves 1.0 empty states in it, about 0.5 eV above the valence band. Further empty levels lie down to about 0.3 eV under the conduction band.", "A learned potential (PET-OMat) gave DFT its first guess, and found no other low minimum by pushing the atoms around this vacancy. Three further starting structures for DFT had a new bond between two of the vacancy's anions, or one anion moved into the empty site. One of the first kind gave the lowest form. Also relaxed: the same site from its first guess, 0.25 eV higher (its largest move is Cr's 0.28 Å); the same site from a starting structure with bonded anions, 0.82 eV higher (its largest move is S's 0.87 Å and its shortest new contact is S–S at 2.08 Å).", "The remaining notes are on the crystal's structure and ground state.", "Without a U, the gap in r²SCAN of a compound with moments on an open d shell can be several times too narrow."]}, "run_times": {"this_property": ["The learned potential PET-OMat, relaxations of a supercell with a vacancy (83 atoms, 1 defect position): 55 s on 16 vCPUs (AMD EPYC).", "r²SCAN relaxation in a fixed cell, 5 runs (2×2×2 k-mesh, spin-polarised): from 29 s (83 atoms, 6 steps) to 7.6 min (83 atoms, 17 steps) on 16 vCPUs, summing to 18 min.", "r²SCAN single point, 4 runs (spin-polarised): from 19 s (83 atoms, 2×2×2 k-mesh) to 2.5 min (83 atoms, 3×3×3 k-mesh) on 16 vCPUs, summing to 3.7 min.", "r²SCAN single point (28 atoms, 24 k-points, spin-polarised): 41 s on 4 vCPUs (Intel Xeon).", "Together these used 6.1 vCPU-hours.", "Its runs, timed or not, include those on the perfect crystal, but not any shared ones behind its element's energy."]}}